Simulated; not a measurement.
{"material": "monolayer SnS on Ru(11-20)", "family": "contacts to monolayer semiconductors", "design": {"channel": "SnS", "contact": "Ru", "face": "(11-20)"}, "system": "monolayer SnS on Ru(11-20)", "channel": "SnS", "contact": "Ru", "contact_structure": "hcp", "contact_face": "(11-20)", "method": "One unstrained sheet on a slab of the contact, relaxed in r²SCAN+rVV10 by our DFT code, with 0.1 eV of Gaussian smearing, from a structure that the learned potential PET-MAD had chosen and relaxed. The free sheet's HSE06 band edges, with spin–orbit shifts from r²SCAN in VASP, are placed by the electrostatic potential at the sheet's innermost atoms. The values are the cells' weighted mean.", "check_against_measurements": {"summary": "Against published spectra of 18 monolayers on clean conductors (such as those of Bruix et al.), hole barriers were 0.20 eV off (root mean square, and 0.64 at worst), and the change from one channel to another 0.13 eV off, while three monolayer transistors' electron barriers (Xing et al. and Liu et al.) were 0.16 to 0.63 eV under the calculated ones. The change from one contact to another is much less sure: in those spectra it was 0.23 eV off, no better than predicting no change (0.20), and in devices, mostly of thicker flakes that were calculated as one sheet, it was 0.34 eV off against 0.42, a gain that rests on one laboratory's series, with only 5 of 14 large calculated changes measured at half their size or more. One more measured contact gave no result, as its relaxation didn't settle. A later comparison, with one spectrum each of MoSSe, WSSe, PtTe₂, phosphorene, arsenene and PbI₂ (such as that of Sakano et al.), was worse: their hole barriers were 0.38 eV off (0.73 for phosphorene), and a change of channel 0.41 eV, against 0.73 for predicting none. Beyond those, only the dichalcogenides of Mo and W, PtSe₂, InSe and GaSe were compared. The other properties, the metallic compounds and most of the other contacts weren't.", "properties": {"electron barrier": {"bar": "missed, with an error of 0.23 eV in a change of contact in spectra, against 0.20 for predicting no change, though it met the bar in devices and, over all the spectra, for a change of channel", "least_change_taken_as_resolved": "0.45 eV"}, "hole barrier": {"bar": "missed, with an error of 0.23 eV in a change of contact in spectra, against 0.20 for predicting no change, though it met the bar in devices and, over all the spectra, for a change of channel", "least_change_taken_as_resolved": "0.45 eV"}}, "failed": {"a barrier's change between two contacts, against spectra": "an error in a change of 0.23 eV, against a bar of 0.40 and 0.20 for predicting no change, though it beat that against devices"}}, "limits": "This is an ideal, clean and static contact to an undoped sheet, unlike a metal that is evaporated straight onto one. The free sheet's edges are moved rigidly, which leaves out the contact's screening of the gap and the mixing of their states. Barriers read from transistors can be far lower. Only pure Fe, Co and Ni have spin, and no charge density wave is looked for, though a contact's free top layer can relax into one. The sheet can shift one thin slab's work function by up to about 0.3 eV.", "caution": "Some of these results are doubtful; see the notes after them.", "definitions": "The electron barrier is the sheet's conduction edge less the Fermi level, and the hole barrier the Fermi level less its valence edge. The spacing is between the two facing planes of atoms. The work of separation parts the two without letting either relax.", "free_sheet": {"structure": "puckered", "lattice_A": [3.959, 4.351], "ionisation_energy_eV": 5.134, "electron_affinity_eV": 2.996}, "values": {"electron_barrier_eV": 0.688, "hole_barrier_eV": 1.45, "work_function_of_slab_underside_eV": 4.438, "vacuum_level_change_on_adding_sheet_eV": -0.301, "rigid_work_of_separation_J_per_m2": 4.138, "spacing_between_outer_planes_A": 1.605}, "cells": [{"contact_thickness": "6 planes", "contact_strains": [0.0061, -0.0148], "area_A2": 137.8, "weight": 0.5, "values": {"electron_barrier_eV": 0.679, "hole_barrier_eV": 1.458, "work_function_of_slab_underside_eV": 4.496, "vacuum_level_change_on_adding_sheet_eV": -0.33, "rigid_work_of_separation_J_per_m2": 4.1, "spacing_between_outer_planes_A": 1.637}, "largest_force_eV_per_A": 0.09, "structure_from_learned_potential": {"cell_A": [[3.959, 8.701, 0.0], [-11.878, 8.701, 0.0], [0.0, 0.0, 26.705]], "symbols": ["Sn", "Sn", "S", "S", "Sn", "Sn", "S", "S", "Sn", "Sn", "S", "S", "Sn", "Sn", "S", "S", "Sn", "Sn", "S", "S", "Sn", "Sn", "S", "S", "Sn", "Sn", "S", "S", "Sn", "Sn", "S", "S", "Ru", "Ru", "Ru", "Ru", "Ru", "Ru", "Ru", "Ru", "Ru", "Ru", "Ru", "Ru", "Ru", "Ru", "Ru", "Ru", "Ru", "Ru", "Ru", "Ru", "Ru", "Ru", "Ru", "Ru", "Ru", "Ru", "Ru", "Ru", "Ru", "Ru", "Ru", "Ru", "Ru", "Ru", "Ru", "Ru", "Ru", "Ru", "Ru", "Ru", "Ru", "Ru", "Ru", "Ru", "Ru", "Ru", "Ru", "Ru", "Ru", "Ru", "Ru", "Ru", "Ru", "Ru", "Ru", "Ru", "Ru", "Ru", "Ru", "Ru", "Ru", "Ru", "Ru", "Ru", "Ru", "Ru", "Ru", "Ru", "Ru", "Ru", "Ru", "Ru", "Ru", "Ru", "Ru", "Ru", "Ru", "Ru", "Ru", "Ru", "Ru", "Ru", "Ru", "Ru"], "positions_A": [[-10.007, 16.819, 15.178], [-7.977, 19.394, 17.725], [-9.636, 17.387, 17.672], [-8.079, 19.311, 15.11], [-9.422, 22.628, 15.429], [-8.167, 23.321, 19.234], [-10.264, 22.213, 17.804], [-7.248, 23.324, 16.922], [-6.567, 12.577, 15.568], [-3.98, 14.201, 17.985], [-5.781, 12.341, 18.009], [-3.964, 14.505, 15.415], [-6.261, 16.771, 15.766], [-4.354, 19.23, 18.754], [-6.252, 17.489, 18.198], [-4.878, 20.113, 16.352], [-6.106, 21.851, 15.107], [-4.393, 23.428, 18.868], [-6.007, 21.778, 19.705], [-3.761, 23.429, 16.088], [-1.185, 8.33, 15.413], [0.35, 10.453, 18.231], [-1.394, 8.653, 17.834], [0.586, 11.219, 15.606], [-1.865, 11.834, 15.243], [-0.602, 14.769, 17.865], [-1.996, 12.519, 17.79], [-0.725, 14.985, 15.185], [-3.164, 17.65, 15.073], [-0.385, 18.788, 17.854], [-2.69, 17.56, 17.526], [-0.173, 18.925, 15.225], [-0.008, 0.109, 13.689], [-2.897, 3.734, 13.628], [-5.479, 7.644, 13.556], [-8.483, 11.237, 13.68], [0.435, 6.328, 13.621], [-2.407, 9.823, 13.641], [-5.057, 13.647, 13.595], [-8.631, 14.905, 13.765], [0.364, 9.834, 13.722], [-6.303, 5.138, 13.753], [-9.219, 8.73, 13.532], [-0.183, 3.672, 13.675], [-2.842, 6.986, 13.91], [-5.758, 10.966, 13.731], [-6.493, 15.51, 12.313], [-1.439, 1.867, 12.288], [-4.221, 5.54, 12.228], [-7.059, 9.323, 12.205], [1.99, 4.367, 12.275], [-0.878, 8.062, 12.256], [-3.67, 11.849, 12.331], [-7.241, 13.037, 12.318], [1.795, 8.09, 12.266], [-1.086, 11.79, 12.319], [-7.817, 6.871, 12.29], [-10.655, 10.597, 12.264], [-1.595, 5.541, 12.222], [-4.432, 9.376, 12.163], [-5.091, 13.673, 10.952], [0.0, 0.0, 10.952], [-2.828, 3.729, 10.952], [-5.656, 7.458, 10.952], [-8.484, 11.187, 10.952], [0.566, 6.215, 10.952], [-2.262, 9.944, 10.952], [-5.845, 11.187, 10.952], [-8.673, 14.916, 10.952], [0.377, 9.944, 10.952], [-6.41, 4.972, 10.952], [-9.238, 8.701, 10.952], [-0.188, 3.729, 10.952], [-3.017, 7.458, 10.952], [-3.676, 11.809, 9.597], [-6.505, 15.538, 9.597], [-1.414, 1.865, 9.597], [-4.242, 5.594, 9.597], [-7.07, 9.323, 9.597], [1.98, 4.351, 9.597], [-0.848, 8.08, 9.597], [-4.431, 9.323, 9.597], [-7.259, 13.052, 9.597], [1.791, 8.08, 9.597], [-1.037, 11.809, 9.597], [-7.824, 6.837, 9.597], [-10.652, 10.566, 9.597], [-1.603, 5.594, 9.597], [-2.262, 9.944, 8.24], [-5.091, 13.673, 8.24], [0.0, 0.0, 8.24], [-2.828, 3.729, 8.24], [-5.656, 7.458, 8.24], [-8.484, 11.187, 8.24], [0.566, 6.215, 8.24], [-3.017, 7.458, 8.24], [-5.845, 11.187, 8.24], [-8.673, 14.916, 8.24], [0.377, 9.944, 8.24], [-6.41, 4.972, 8.24], [-9.238, 8.701, 8.24], [-0.188, 3.729, 8.24], [-0.848, 8.08, 7.0], [-3.676, 11.809, 7.0], [-6.505, 15.538, 7.0], [-1.414, 1.865, 7.0], [-4.242, 5.594, 7.0], [-7.07, 9.323, 7.0], [1.98, 4.351, 7.0], [-1.603, 5.594, 7.0], [-4.431, 9.323, 7.0], [-7.259, 13.052, 7.0], [1.791, 8.08, 7.0], [-1.037, 11.809, 7.0], [-7.824, 6.837, 7.0], [-10.652, 10.566, 7.0]]}, "structure_after_dft": {"cell_A": [[3.959, 8.701, 0.0], [-11.878, 8.701, 0.0], [0.0, 0.0, 26.705]], "symbols": ["Sn", "Sn", "S", "S", "Sn", "Sn", "S", "S", "Sn", "Sn", "S", "S", "Sn", "Sn", "S", "S", "Sn", "Sn", "S", "S", "Sn", "Sn", "S", "S", "Sn", "Sn", "S", "S", "Sn", "Sn", "S", "S", "Ru", "Ru", "Ru", "Ru", "Ru", "Ru", "Ru", "Ru", "Ru", "Ru", "Ru", "Ru", "Ru", "Ru", "Ru", "Ru", "Ru", "Ru", "Ru", "Ru", "Ru", "Ru", "Ru", "Ru", "Ru", "Ru", "Ru", "Ru", "Ru", "Ru", "Ru", "Ru", "Ru", "Ru", "Ru", "Ru", "Ru", "Ru", "Ru", "Ru", "Ru", "Ru", "Ru", "Ru", "Ru", "Ru", "Ru", "Ru", "Ru", "Ru", "Ru", "Ru", "Ru", "Ru", "Ru", "Ru", "Ru", "Ru", "Ru", "Ru", "Ru", "Ru", "Ru", "Ru", "Ru", "Ru", "Ru", "Ru", "Ru", "Ru", "Ru", "Ru", "Ru", "Ru", "Ru", "Ru", "Ru", "Ru", "Ru", "Ru", "Ru", "Ru", "Ru", "Ru"], "positions_A": [[-9.955, 16.838, 15.177], [-8.177, 19.528, 17.67], [-9.804, 17.454, 17.647], [-8.554, 19.331, 14.601], [-9.599, 22.76, 15.153], [-8.763, 23.006, 19.455], [-10.335, 22.254, 17.551], [-6.641, 22.793, 18.037], [-6.766, 12.773, 15.225], [-4.313, 14.181, 17.934], [-5.967, 12.22, 17.741], [-4.027, 14.564, 15.357], [-6.415, 16.714, 15.777], [-4.602, 19.3, 18.189], [-6.453, 17.547, 18.194], [-5.487, 19.846, 15.869], [-6.37, 22.125, 15.442], [-5.774, 21.441, 20.029], [-8.127, 20.458, 20.174], [-3.876, 23.421, 16.253], [-1.153, 8.257, 15.283], [0.167, 10.355, 18.22], [-1.523, 8.548, 17.683], [0.38, 11.247, 15.602], [-2.013, 11.907, 15.271], [-0.651, 14.886, 17.823], [-2.14, 12.747, 17.81], [-0.779, 15.071, 15.146], [-3.235, 17.821, 15.095], [-0.48, 18.852, 17.891], [-2.834, 17.573, 17.589], [-0.123, 19.028, 15.285], [0.018, 0.009, 13.63], [-2.928, 3.682, 13.591], [-5.659, 7.713, 13.588], [-8.46, 11.234, 13.726], [0.447, 6.408, 13.766], [-2.382, 9.88, 13.622], [-5.008, 13.641, 13.55], [-8.608, 14.82, 13.788], [0.336, 9.853, 13.729], [-6.291, 5.184, 13.719], [-9.241, 8.675, 13.563], [-0.129, 3.8, 13.579], [-3.063, 7.225, 13.741], [-5.688, 10.927, 13.734], [-6.48, 15.477, 12.281], [-1.408, 1.864, 12.325], [-4.221, 5.537, 12.194], [-7.099, 9.356, 12.213], [2.025, 4.375, 12.295], [-0.89, 8.075, 12.252], [-3.659, 11.821, 12.295], [-7.249, 13.032, 12.277], [1.769, 8.075, 12.261], [-1.1, 11.812, 12.291], [-7.834, 6.891, 12.241], [-10.626, 10.6, 12.284], [-1.613, 5.597, 12.246], [-4.429, 9.333, 12.16], [-5.091, 13.673, 10.95], [0.0, 0.0, 10.95], [-2.828, 3.729, 10.95], [-5.656, 7.458, 10.95], [-8.484, 11.187, 10.95], [0.566, 6.215, 10.95], [-2.262, 9.944, 10.95], [-5.845, 11.187, 10.95], [-8.673, 14.916, 10.95], [0.377, 9.944, 10.95], [-6.41, 4.972, 10.95], [-9.238, 8.701, 10.95], [-0.188, 3.729, 10.95], [-3.017, 7.458, 10.95], [-3.676, 11.809, 9.597], [-6.505, 15.538, 9.597], [-1.414, 1.865, 9.597], [-4.242, 5.594, 9.597], [-7.07, 9.323, 9.597], [1.98, 4.351, 9.597], [-0.848, 8.08, 9.597], [-4.431, 9.323, 9.597], [-7.259, 13.052, 9.597], [1.791, 8.08, 9.597], [-1.037, 11.809, 9.597], [-7.824, 6.837, 9.597], [-10.652, 10.566, 9.597], [-1.603, 5.594, 9.597], [-2.262, 9.944, 8.237], [-5.091, 13.673, 8.237], [0.0, 0.0, 8.237], [-2.828, 3.729, 8.237], [-5.656, 7.458, 8.237], [-8.484, 11.187, 8.237], [0.566, 6.215, 8.237], [-3.017, 7.458, 8.237], [-5.845, 11.187, 8.237], [-8.673, 14.916, 8.237], [0.377, 9.944, 8.237], [-6.41, 4.972, 8.237], [-9.238, 8.701, 8.237], [-0.188, 3.729, 8.237], [-0.848, 8.08, 6.973], [-3.676, 11.809, 6.973], [-6.505, 15.538, 6.973], [-1.414, 1.865, 6.973], [-4.242, 5.594, 6.973], [-7.07, 9.323, 6.973], [1.98, 4.351, 6.973], [-1.603, 5.594, 6.973], [-4.431, 9.323, 6.973], [-7.259, 13.052, 6.973], [1.791, 8.08, 6.973], [-1.037, 11.809, 6.973], [-7.824, 6.837, 6.973], [-10.652, 10.566, 6.973]]}}, {"contact_thickness": "7 planes", "contact_strains": [0.0061, -0.0148], "area_A2": 137.8, "weight": 0.5, "values": {"electron_barrier_eV": 0.697, "hole_barrier_eV": 1.441, "work_function_of_slab_underside_eV": 4.38, "vacuum_level_change_on_adding_sheet_eV": -0.272, "rigid_work_of_separation_J_per_m2": 4.175, "spacing_between_outer_planes_A": 1.572}, "largest_force_eV_per_A": 0.014, "structure_from_learned_potential": {"cell_A": [[3.959, 8.701, 0.0], [-11.878, 8.701, 0.0], [0.0, 0.0, 27.595]], "symbols": ["Sn", "Sn", "S", "S", "Sn", "Sn", "S", "S", "Sn", "Sn", "S", "S", "Sn", "Sn", "S", "S", "Sn", "Sn", "S", "S", "Sn", "Sn", "S", "S", "Sn", "Sn", "S", "S", "Sn", "Sn", "S", "S", "Ru", "Ru", "Ru", "Ru", "Ru", "Ru", "Ru", "Ru", "Ru", "Ru", "Ru", "Ru", "Ru", "Ru", "Ru", "Ru", "Ru", "Ru", "Ru", "Ru", "Ru", "Ru", "Ru", "Ru", "Ru", "Ru", "Ru", "Ru", "Ru", "Ru", "Ru", "Ru", "Ru", "Ru", "Ru", "Ru", "Ru", "Ru", "Ru", "Ru", "Ru", "Ru", "Ru", "Ru", "Ru", "Ru", "Ru", "Ru", "Ru", "Ru", "Ru", "Ru", "Ru", "Ru", "Ru", "Ru", "Ru", "Ru", "Ru", "Ru", "Ru", "Ru", "Ru", "Ru", "Ru", "Ru", "Ru", "Ru", "Ru", "Ru", "Ru", "Ru", "Ru", "Ru", "Ru", "Ru", "Ru", "Ru", "Ru", "Ru", "Ru", "Ru", "Ru", "Ru", "Ru", "Ru", "Ru", "Ru", "Ru", "Ru", "Ru", "Ru", "Ru", "Ru", "Ru", "Ru", "Ru", "Ru"], "positions_A": [[-16.044, 20.909, 16.87], [-14.755, 23.578, 19.543], [-16.478, 21.687, 19.278], [-14.569, 23.998, 16.893], [-17.095, 24.484, 16.588], [-15.312, 26.73, 19.141], [-17.659, 25.496, 19.012], [-15.517, 27.432, 16.474], [-12.735, 16.796, 16.564], [-10.962, 19.584, 19.403], [-12.676, 16.697, 19.058], [-10.522, 19.691, 16.835], [-12.613, 21.666, 16.68], [-10.942, 23.894, 19.803], [-12.846, 21.972, 19.329], [-11.1, 23.688, 17.158], [-12.334, 26.551, 16.523], [-10.13, 27.425, 19.829], [-12.323, 26.273, 19.016], [-9.982, 28.255, 17.362], [-9.867, 13.166, 16.663], [-7.129, 13.94, 19.44], [-8.195, 11.614, 19.871], [-7.019, 14.002, 16.678], [-9.738, 16.682, 16.595], [-7.234, 18.783, 18.699], [-9.341, 17.514, 19.015], [-7.084, 18.995, 16.097], [-8.986, 22.354, 16.979], [-6.679, 21.091, 20.594], [-9.309, 21.585, 19.413], [-6.226, 22.851, 18.889], [0.009, -0.062, 14.874], [-2.738, 3.687, 14.993], [-5.69, 7.468, 14.943], [-8.54, 11.52, 15.062], [0.521, 6.267, 15.125], [-2.207, 9.982, 15.087], [-5.297, 13.625, 14.996], [-8.568, 14.799, 15.068], [0.526, 9.826, 15.042], [-6.569, 4.986, 15.086], [-9.139, 8.992, 14.992], [-0.028, 3.581, 15.044], [-2.977, 7.374, 15.072], [-5.86, 10.94, 15.18], [-6.489, 15.56, 13.651], [-1.381, 1.823, 13.603], [-4.245, 5.588, 13.695], [-7.022, 9.278, 13.56], [1.949, 4.412, 13.576], [-0.865, 8.084, 13.62], [-3.691, 11.8, 13.694], [-7.3, 13.073, 13.545], [1.778, 8.058, 13.598], [-1.052, 11.826, 13.689], [-7.889, 6.845, 13.664], [-10.633, 10.602, 13.572], [-1.596, 5.577, 13.663], [-4.382, 9.306, 13.612], [-5.091, 13.673, 12.315], [0.0, 0.0, 12.315], [-2.828, 3.729, 12.315], [-5.656, 7.458, 12.315], [-8.484, 11.187, 12.315], [0.566, 6.215, 12.315], [-2.262, 9.944, 12.315], [-5.845, 11.187, 12.315], [-8.673, 14.916, 12.315], [0.377, 9.944, 12.315], [-6.41, 4.972, 12.315], [-9.238, 8.701, 12.315], [-0.188, 3.729, 12.315], [-3.017, 7.458, 12.315], [-3.676, 11.809, 10.957], [-6.505, 15.538, 10.957], [-1.414, 1.865, 10.957], [-4.242, 5.594, 10.957], [-7.07, 9.323, 10.957], [1.98, 4.351, 10.957], [-0.848, 8.08, 10.957], [-4.431, 9.323, 10.957], [-7.259, 13.052, 10.957], [1.791, 8.08, 10.957], [-1.037, 11.809, 10.957], [-7.824, 6.837, 10.957], [-10.652, 10.566, 10.957], [-1.603, 5.594, 10.957], [-2.262, 9.944, 9.586], [-5.091, 13.673, 9.586], [0.0, 0.0, 9.586], [-2.828, 3.729, 9.586], [-5.656, 7.458, 9.586], [-8.484, 11.187, 9.586], [0.566, 6.215, 9.586], [-3.017, 7.458, 9.586], [-5.845, 11.187, 9.586], [-8.673, 14.916, 9.586], [0.377, 9.944, 9.586], [-6.41, 4.972, 9.586], [-9.238, 8.701, 9.586], [-0.188, 3.729, 9.586], [-0.848, 8.08, 8.245], [-3.676, 11.809, 8.245], [-6.505, 15.538, 8.245], [-1.414, 1.865, 8.245], [-4.242, 5.594, 8.245], [-7.07, 9.323, 8.245], [1.98, 4.351, 8.245], [-1.603, 5.594, 8.245], [-4.431, 9.323, 8.245], [-7.259, 13.052, 8.245], [1.791, 8.08, 8.245], [-1.037, 11.809, 8.245], [-7.824, 6.837, 8.245], [-10.652, 10.566, 8.245], [0.566, 6.215, 7.0], [-2.262, 9.944, 7.0], [-5.091, 13.673, 7.0], [0.0, 0.0, 7.0], [-2.828, 3.729, 7.0], [-5.656, 7.458, 7.0], [-8.484, 11.187, 7.0], [-0.188, 3.729, 7.0], [-3.017, 7.458, 7.0], [-5.845, 11.187, 7.0], [-8.673, 14.916, 7.0], [0.377, 9.944, 7.0], [-6.41, 4.972, 7.0], [-9.238, 8.701, 7.0]]}, "structure_after_dft": {"cell_A": [[3.959, 8.701, 0.0], [-11.878, 8.701, 0.0], [0.0, 0.0, 27.595]], "symbols": ["Sn", "Sn", "S", "S", "Sn", "Sn", "S", "S", "Sn", "Sn", "S", "S", "Sn", "Sn", "S", "S", "Sn", "Sn", "S", "S", "Sn", "Sn", "S", "S", "Sn", "Sn", "S", "S", "Sn", "Sn", "S", "S", "Ru", "Ru", "Ru", "Ru", "Ru", "Ru", "Ru", "Ru", "Ru", "Ru", "Ru", "Ru", "Ru", "Ru", "Ru", "Ru", "Ru", "Ru", "Ru", "Ru", "Ru", "Ru", "Ru", "Ru", "Ru", "Ru", "Ru", "Ru", "Ru", "Ru", "Ru", "Ru", "Ru", "Ru", "Ru", "Ru", "Ru", "Ru", "Ru", "Ru", "Ru", "Ru", "Ru", "Ru", "Ru", "Ru", "Ru", "Ru", "Ru", "Ru", "Ru", "Ru", "Ru", "Ru", "Ru", "Ru", "Ru", "Ru", "Ru", "Ru", "Ru", "Ru", "Ru", "Ru", "Ru", "Ru", "Ru", "Ru", "Ru", "Ru", "Ru", "Ru", "Ru", "Ru", "Ru", "Ru", "Ru", "Ru", "Ru", "Ru", "Ru", "Ru", "Ru", "Ru", "Ru", "Ru", "Ru", "Ru", "Ru", "Ru", "Ru", "Ru", "Ru", "Ru", "Ru", "Ru", "Ru", "Ru"], "positions_A": [[-15.989, 20.926, 16.769], [-14.677, 23.435, 19.616], [-16.376, 21.589, 19.171], [-14.567, 23.978, 16.899], [-17.07, 24.486, 16.582], [-15.162, 26.713, 19.096], [-17.549, 25.409, 19.012], [-15.507, 27.549, 16.482], [-12.76, 16.812, 16.482], [-10.815, 19.618, 19.386], [-12.65, 16.791, 18.948], [-10.413, 19.64, 16.786], [-12.542, 21.73, 16.606], [-10.75, 23.759, 19.84], [-12.707, 21.918, 19.372], [-11.206, 23.829, 17.196], [-12.382, 26.628, 16.429], [-10.164, 27.514, 19.713], [-12.343, 26.442, 18.913], [-9.912, 28.339, 17.234], [-10.01, 13.297, 16.777], [-7.058, 13.874, 19.511], [-7.756, 11.441, 20.379], [-6.985, 13.986, 16.702], [-9.733, 16.698, 16.502], [-7.158, 18.678, 18.746], [-9.252, 17.408, 18.972], [-7.02, 18.895, 16.175], [-9.162, 22.428, 16.768], [-6.3, 20.745, 20.708], [-9.157, 21.646, 19.255], [-5.877, 22.67, 19.106], [0.067, -0.083, 14.87], [-2.701, 3.67, 14.987], [-5.722, 7.467, 14.957], [-8.673, 11.635, 15.141], [0.521, 6.235, 15.113], [-2.226, 9.974, 15.061], [-5.283, 13.678, 14.982], [-8.55, 14.707, 15.093], [0.518, 9.846, 15.038], [-6.556, 5.02, 15.054], [-9.12, 9.052, 15.032], [0.078, 3.46, 15.121], [-3.036, 7.394, 15.044], [-5.935, 11.041, 15.098], [-6.495, 15.542, 13.643], [-1.364, 1.814, 13.604], [-4.246, 5.581, 13.669], [-7.029, 9.287, 13.555], [1.932, 4.414, 13.56], [-0.854, 8.079, 13.618], [-3.694, 11.796, 13.67], [-7.292, 13.043, 13.558], [1.781, 8.054, 13.619], [-1.05, 11.817, 13.681], [-7.888, 6.872, 13.638], [-10.615, 10.591, 13.54], [-1.607, 5.6, 13.654], [-4.416, 9.327, 13.609], [-5.091, 13.673, 12.317], [0.0, 0.0, 12.317], [-2.828, 3.729, 12.317], [-5.656, 7.458, 12.317], [-8.484, 11.187, 12.317], [0.566, 6.215, 12.317], [-2.262, 9.944, 12.317], [-5.845, 11.187, 12.317], [-8.673, 14.916, 12.317], [0.377, 9.944, 12.317], [-6.41, 4.972, 12.317], [-9.238, 8.701, 12.317], [-0.188, 3.729, 12.317], [-3.017, 7.458, 12.317], [-3.676, 11.809, 10.969], [-6.505, 15.538, 10.969], [-1.414, 1.865, 10.969], [-4.242, 5.594, 10.969], [-7.07, 9.323, 10.969], [1.98, 4.351, 10.969], [-0.848, 8.08, 10.969], [-4.431, 9.323, 10.969], [-7.259, 13.052, 10.969], [1.791, 8.08, 10.969], [-1.037, 11.809, 10.969], [-7.824, 6.837, 10.969], [-10.652, 10.566, 10.969], [-1.603, 5.594, 10.969], [-2.262, 9.944, 9.592], [-5.091, 13.673, 9.592], [0.0, 0.0, 9.592], [-2.828, 3.729, 9.592], [-5.656, 7.458, 9.592], [-8.484, 11.187, 9.592], [0.566, 6.215, 9.592], [-3.017, 7.458, 9.592], [-5.845, 11.187, 9.592], [-8.673, 14.916, 9.592], [0.377, 9.944, 9.592], [-6.41, 4.972, 9.592], [-9.238, 8.701, 9.592], [-0.188, 3.729, 9.592], [-0.848, 8.08, 8.257], [-3.676, 11.809, 8.257], [-6.505, 15.538, 8.257], [-1.414, 1.865, 8.257], [-4.242, 5.594, 8.257], [-7.07, 9.323, 8.257], [1.98, 4.351, 8.257], [-1.603, 5.594, 8.257], [-4.431, 9.323, 8.257], [-7.259, 13.052, 8.257], [1.791, 8.08, 8.257], [-1.037, 11.809, 8.257], [-7.824, 6.837, 8.257], [-10.652, 10.566, 8.257], [0.566, 6.215, 6.984], [-2.262, 9.944, 6.984], [-5.091, 13.673, 6.984], [0.0, 0.0, 6.984], [-2.828, 3.729, 6.984], [-5.656, 7.458, 6.984], [-8.484, 11.187, 6.984], [-0.188, 3.729, 6.984], [-3.017, 7.458, 6.984], [-5.845, 11.187, 6.984], [-8.673, 14.916, 6.984], [0.377, 9.944, 6.984], [-6.41, 4.972, 6.984], [-9.238, 8.701, 6.984]]}}], "notes_on_the_results": {"notes": ["in the first cell, the atoms of the sheet's lowest plane lie from 1.43 to 2.11 Å over the contact's top plane, and the barriers are means over places that differ by up to 0.59 eV", "in the second cell, the contact's top atoms have rearranged, by up to 0.44 Å over the learned potential's relaxation and DFT's, while the slab's underside was held flat, so the barriers and the step in the vacuum level include any change that this makes in the contact", "a bond in the sheet has changed by over 10%, so the barriers only say where the free sheet's edges would lie"]}, "run_times": ["starting structure from the learned potential PET-MAD, 2 runs (116 to 130 atoms): 188 to 193 s each on 16 vCPUs (AMD EPYC).", "r²SCAN+rVV10 relaxation in our DFT code, 3 runs (116 to 130 atoms): 1,264 to 1,944 s each on 60 vCPUs (AMD EPYC).", "r²SCAN+rVV10 single point in our DFT code, 2 runs (116 to 130 atoms): 147 to 218 s each on 60 vCPUs (AMD EPYC).", "r²SCAN+rVV10 single points on the whole and its two parts in our DFT code, 2 runs (116 to 130 atoms): 496 to 611 s each on 60 vCPUs (Intel Xeon)."]}